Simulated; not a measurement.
{"formula": "NiAl2Si2", "space_group": "Immm", "property": "electric field gradients and quadrupole couplings", "method": {"name": "r²SCAN", "program": "our DFT code", "known_error": "In our tests on 74 crystals, 83 quadrupole couplings of various elements lay typically 10% from the measured ones, and within 25% four times in five, though small ones can be far off."}, "notes": ["The gradients are for atoms at rest. Vzz is the tensor's principal value of largest size. A coupling is the size of eQVzz/h, for the isotope's tabulated quadrupole moment Q (Stone, IAEA, INDC(NDS)-0833, 2021).", "The gradient at Ni is less sure than the known error says. In our repeats of gradients over 0.3 × 10²¹ V/m² that passed our other checks, our DFT code's and VASP's sizes differed by over a quarter at 17 of 48 sites of Ni and 12 of 44 of Ir, against 4% of all others."], "caution": "Some of these results are doubtful; see the notes after them.", "structure": {"cell": {"a": 3.763, "b": 3.849, "c": 10.621}, "sites": [["Ni", "2a", 0, 0, 0], ["Al", "4j", 0.5, 0, 0.3579], ["Si", "4j", 0.5, 0, 0.122]], "relaxed_in": "r²SCAN", "starting_structure": "a calculated one from the Alexandria database"}, "values": {"sites": {"Ni": {"Vzz_1e21_V_per_m2": -0.85, "asymmetry": 0.3, "isotope": "61Ni", "quadrupole_coupling_size_MHz": 3.31, "highest_NQR_line_MHz": 1.68}, "Al": {"Vzz_1e21_V_per_m2": 2.2, "asymmetry": 0.23, "Vzz_axis": "along a", "isotope": "27Al", "quadrupole_coupling_size_MHz": 7.79, "highest_NQR_line_MHz": 2.31}, "Si": {"Vzz_1e21_V_per_m2": 3.03, "asymmetry": 0.36}}}, "ground_state": {"method": "r²SCAN", "program": "our DFT code", "energy_above_hull_meV_per_atom": 98, "magnetic_order": "none"}, "notes_on_the_results": {"notes": ["By Löwdin's projections, Al's p orbital along the axis of Vzz holds 0.61 electrons, and the two across it 0.70 each on average. These counts move charge from anions to cations, so they compare only between sites with like neighbours, and to about 0.03 electron. In our tests an imbalance of under 0.2 electron followed the gradient poorly.", "At Ni and Si, a coarser mesh of k-points may change the gradient by up to a quarter, or by 0.04 × 10²¹ V/m² where it is small."]}, "run_times": {"this_property": ["Our DFT code, r²SCAN single point with electric field gradients (5 atoms, 5,400 k-points): 12 s on 16 vCPUs (Intel Xeon).", "Our DFT code, r²SCAN single point with electric field gradients (5 atoms, 2,304 k-points): 21 s on 4 vCPUs (Intel Xeon).", "Our DFT code, r²SCAN single point (5 atoms, 1,125 k-points): 14 s on 4 vCPUs (Intel Xeon).", "Together these used 5.5 vCPU-minutes."]}}